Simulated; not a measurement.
{"material": "amorphous SiO₂/largely crystalline HfO₂ with an oxide layer of 75% Sn and 25% Ti", "family": "dipole layers between amorphous silica and largely crystalline hafnia", "design": {"dopant": "Ti", "codopant": "Sn", "share": 75}, "added_cations_1e14_per_cm2": {"Sn": 5.44, "Ti": 1.81}, "method": "Learned potentials made this structure. NEP89 quenched the two films, and PET-MAD relaxed them, and then, with every mass set to 25 u, melted the middle of the stack at 5000 K, held it at 3200 K for 4.5 ps, cooled it to 1400 K in 9 ps and then to 100 K, and relaxed it. r²SCAN at 500 eV (PAW, Γ point, dipole correction) then relaxed it for up to 12 steps, towards 0.12 eV/Å. Atoms tagged 0 stayed where the potentials put them, and those tagged 2 moved as one body. The undoped stacks' and crystalline oxides' values were calculated beforehand in the DFT code, with the same PAW files. A threshold shift is the vacuum step of a blank, which is the same stack with a layer of HfO₂, less this stack's.", "check_against_measurements": "This method missed its check: for six elements, differences between mean shifts were 0.32 V off, where 0.25 was allowed and predicting no change gives 0.44. That supports a large change's direction, and not its size. The other quantities are unchecked. No measured shift was compared for Sn. Measured with Ti alone, in other stacks: about +0.25 V for 1 nm of its oxide (Maeng et al., Applied Physics Letters 96, 082905, 2010).", "limits": "There is no silicon channel, gate metal or fixed charge, and the layer was put at the interface by hand. The potentials have no explicit long-range electrostatics. PET-MAD's energies favour large dipoles more than r²SCAN's do, so it probably exaggerates differences between layers. The slab's free faces can set its gap. The melt's height is fixed by an assumed volume for each oxide, which the added thickness mostly repeats.", "note": "This is one small glass. Its step scatters from glass to glass by 0.6 to 1.2 V, depending on the layer, so only the mean of many is a prediction. A state's shares are as the DFT code divides it among the atoms, and another division would give other shares.", "zero_of_the_shifts": "The blank only adds HfO₂ to HfO₂, which should shift nothing, yet its vacuum step lies 0.26 ± 0.05 V from that of the stack with no layer, for an unknown cause. So the zero of these shifts is unsure by about that much, and those from the blank were mostly more negative than the measured ones. This layer's mean shift is negative from the blank and positive from the stack with no layer, so the calculation doesn't show which way it moves a threshold.", "threshold_shift_of_all_cells_V": {"mean": -0.177, "standard_error": 0.064, "cells": 120, "mean_from_the_stack_with_no_layer": 0.059}, "r2SCAN": {"vacuum_step_hafnia_less_silica_eV": -0.639, "slab_gap_eV": 2.654, "highest_filled_state_shares": {"Si": 0.0, "O": 0.95, "Hf": 0.04, "Ti": 0.0, "Sn": 0.01}, "lowest_empty_state_shares": {"Si": 0.0, "O": 0.3, "Hf": 0.05, "Ti": 0.51, "Sn": 0.13}, "threshold_shift_V": -0.609, "largest_force_left_eV_per_angstrom": 0.09, "dopants": {"Sn": {"effective_coordination_number": 4.72, "oxygen_bond_angstrom": 2.017, "share_of_its_oxygens_on_Si": 0.39, "share_of_its_oxygens_on_Hf": 0.57}, "Ti": {"effective_coordination_number": 4.13, "oxygen_bond_angstrom": 1.868, "share_of_its_oxygens_on_Si": 0.33, "share_of_its_oxygens_on_Hf": 0.44}}, "Si_O_Si_bridges": 42, "oxygens_on_one_Si": 12, "O_O_bonds": 0}, "structure_from_the_learned_potentials": {"cell_angstrom": [10.5, 10.5, 29.0], "elements": "Si O O O O O O Si O Si O O Si O Si Si O O O O O O O Si O Si Si Si O Si O O Si O Si O O O Si Si O O O O O O Si Si O O O O O O Si Si O O O O O Si Si O O O O Si O Si O Si Hf O O Hf O O Hf Hf Hf O O Hf O O Hf O O O O O O Hf Hf O O Hf O O O O O O O O Hf O O Hf O O Hf Hf O O Hf O O O O O O Hf O Hf O O O Hf O O O Hf Hf Hf Hf O O O O O Hf Hf O Ti O O Ti O O Sn O O Sn Sn O Sn O O Sn O O Sn O O O O", "tags": "111010101010111010011001010101100011111010010110000111001101001101000001211112221112221121212212111211121112221221221211222121111212212121212222111111111111111111111111", "positions_angstrom": [[6.9, 2.656, 13.848], [1.854, 0.564, 11.52], [9.547, 5.478, 13.968], [4.388, 4.452, 6.08], [1.562, 5.44, 13.241], [7.135, 4.186, 6.013], [2.493, 3.188, 11.759], [8.097, 5.47, 6.389], [6.76, 2.672, 12.227], [2.338, 1.19, 5.824], [6.389, 1.519, 9.793], [5.652, 2.505, 7.457], [5.638, 7.514, 9.643], [6.891, 6.498, 9.94], [10.481, 5.517, 12.659], [0.326, 8.301, 8.449], [8.117, 8.347, 11.847], [5.387, 7.601, 8.058], [7.51, 8.94, 6.991], [5.683, 9.075, 13.088], [3.972, 4.971, 15.508], [2.685, 3.723, 7.792], [7.8, 0.941, 7.582], [2.617, 4.767, 12.111], [9.202, 10.196, 5.436], [7.3, 1.585, 11.139], [0.176, 9.542, 5.767], [2.637, 7.329, 10.449], [9.549, 5.746, 5.688], [3.024, 1.693, 11.318], [10.181, 6.76, 11.691], [5.148, 8.707, 5.796], [6.307, 1.23, 8.229], [0.181, 9.492, 7.381], [1.7, 9.624, 12.272], [6.06, 3.936, 14.424], [9.734, 8.418, 9.67], [4.198, 7.081, 10.171], [7.342, 5.173, 9.12], [5.132, 10.328, 6.052], [8.876, 1.609, 10.768], [1.743, 5.409, 5.852], [5.978, 4.854, 8.294], [2.261, 5.759, 10.849], [0.517, 6.892, 7.659], [3.275, 1.847, 9.696], [4.939, 5.078, 14.148], [0.481, 6.482, 6.085], [0.49, 7.967, 5.299], [2.345, 2.781, 5.367], [3.814, 0.568, 5.507], [6.028, 8.891, 10.396], [1.769, 8.113, 9.306], [10.392, 4.136, 11.847], [2.765, 4.144, 6.222], [6.256, 7.944, 6.727], [8.022, 4.094, 10.092], [4.06, 4.9, 12.806], [8.501, 5.274, 7.964], [4.329, 1.091, 12.051], [6.557, 0.323, 5.389], [7.849, 10.387, 6.32], [6.728, 9.202, 11.826], [7.177, 0.217, 11.94], [1.267, 0.123, 5.195], [0.802, 2.685, 9.207], [5.297, 0.058, 7.678], [2.272, 2.344, 8.538], [1.971, 1.234, 7.408], [5.749, 4.013, 6.903], [7.004, 6.656, 6.108], [9.635, 8.244, 11.318], [9.985, 2.206, 23.37], [9.631, 10.123, 19.336], [8.299, 2.111, 18.865], [1.942, 5.88, 15.77], [7.999, 0.107, 16.874], [3.587, 3.955, 23.797], [2.144, 7.454, 22.275], [4.735, 5.704, 23.363], [1.092, 5.572, 19.55], [5.915, 7.417, 16.462], [2.117, 3.949, 20.121], [9.983, 5.706, 23.378], [5.985, 5.704, 21.778], [6.027, 0.453, 23.744], [1.613, 9.371, 15.81], [3.236, 2.929, 17.422], [8.835, 7.457, 23.805], [5.634, 6.498, 13.973], [8.838, 0.462, 23.805], [1.626, 7.45, 20.09], [8.836, 3.954, 23.8], [4.734, 9.201, 23.368], [1.209, 9.337, 19.471], [0.734, 9.199, 21.793], [0.66, 9.379, 17.559], [8.508, 4.045, 18.28], [7.255, 4.066, 20.149], [0.778, 3.957, 23.743], [7.402, 7.407, 20.116], [3.379, 1.901, 14.551], [6.932, 0.175, 20.128], [3.262, 9.202, 21.981], [8.787, 7.799, 17.781], [1.168, 3.854, 15.421], [2.089, 1.934, 16.025], [8.514, 2.207, 21.981], [0.778, 0.456, 23.743], [7.4, 7.456, 22.271], [2.334, 9.778, 13.786], [3.587, 7.454, 23.796], [9.986, 9.205, 23.38], [5.854, 5.73, 19.642], [8.513, 9.208, 21.994], [3.259, 5.704, 21.98], [4.362, 7.818, 17.631], [0.741, 2.205, 21.787], [5.257, 9.741, 15.481], [6.673, 4.896, 17.826], [0.733, 5.709, 21.791], [3.266, 2.203, 21.986], [6.028, 3.961, 23.743], [6.361, 2.185, 19.612], [3.587, 0.452, 23.799], [4.908, 9.635, 19.953], [2.038, 0.492, 20.223], [3.237, 9.191, 18.79], [9.79, 5.018, 19.335], [7.401, 0.457, 22.277], [9.016, 5.238, 16.508], [8.512, 5.707, 21.99], [6.027, 7.45, 23.739], [9.866, 0.915, 17.62], [7.398, 3.957, 22.271], [2.787, 2.216, 19.331], [4.734, 2.204, 23.376], [0.526, 7.374, 15.411], [5.988, 2.21, 21.793], [4.855, 3.695, 19.407], [0.777, 7.456, 23.753], [5.988, 9.2, 21.786], [2.149, 3.954, 22.27], [2.15, 0.453, 22.272], [2.936, 0.117, 16.41], [6.172, 8.032, 14.805], [4.516, 1.107, 19.649], [8.46, 2.714, 14.197], [6.326, 0.49, 16.526], [1.509, 5.677, 17.6], [0.428, 0.696, 15.749], [4.869, 4.049, 17.307], [4.31, 5.843, 18.134], [9.413, 2.792, 16.858], [9.122, 7.144, 16.001], [9.675, 3.854, 15.195], [1.163, 1.744, 18.133], [7.923, 9.054, 19.022], [0.111, 9.275, 12.128], [5.942, 2.106, 17.406], [4.438, 0.336, 13.912], [6.244, 1.344, 14.615], [7.971, 8.086, 14.744], [9.792, 3.215, 10.263], [2.953, 7.674, 16.141], [2.533, 8.346, 11.71], [4.92, 7.564, 19.7], [5.913, 9.489, 18.137]]}, "structure_after_r2SCAN": {"cell_angstrom": [10.5, 10.5, 29.0], "elements": "Si O O O O O O Si O Si O O Si O Si Si O O O O O O O Si O Si Si Si O Si O O Si O Si O O O Si Si O O O O O O Si Si O O O O O O Si Si O O O O O Si Si O O O O Si O Si O Si Hf O O Hf O O Hf Hf Hf O O Hf O O Hf O O O O O O Hf Hf O O Hf O O O O O O O O Hf O O Hf O O Hf Hf O O Hf O O O O O O Hf O Hf O O O Hf O O O Hf Hf Hf Hf O O O O O Hf Hf O Ti O O Ti O O Sn O O Sn Sn O Sn O O Sn O O Sn O O O O", "tags": "111010101010111010011001010101100011111010010110000111001101001101000001211112221112221121212212111211121112221221221211222121111212212121212222111111111111111111111111", "positions_angstrom": [[6.78, 2.66, 13.795], [1.811, 0.547, 11.415], [9.461, 5.479, 13.865], [4.388, 4.452, 6.08], [1.507, 5.463, 13.153], [7.135, 4.186, 6.013], [2.406, 3.176, 11.696], [8.097, 5.47, 6.389], [6.673, 2.688, 12.173], [2.338, 1.19, 5.824], [6.378, 1.51, 9.787], [5.652, 2.505, 7.457], [5.632, 7.535, 9.641], [6.878, 6.507, 9.935], [10.422, 5.521, 12.583], [0.326, 8.301, 8.449], [8.07, 8.352, 11.805], [5.387, 7.601, 8.058], [7.51, 8.94, 6.991], [5.609, 9.078, 13.012], [3.835, 5.01, 15.382], [2.685, 3.723, 7.792], [7.8, 0.941, 7.582], [2.55, 4.76, 12.03], [9.202, 10.196, 5.436], [7.275, 1.593, 11.135], [0.176, 9.542, 5.767], [2.622, 7.332, 10.424], [9.549, 5.746, 5.688], [2.978, 1.69, 11.274], [10.133, 6.762, 11.614], [5.148, 8.707, 5.796], [6.307, 1.23, 8.229], [0.181, 9.492, 7.381], [1.639, 9.628, 12.199], [5.945, 3.938, 14.373], [9.706, 8.418, 9.631], [4.192, 7.112, 10.179], [7.334, 5.182, 9.121], [5.132, 10.328, 6.052], [8.857, 1.621, 10.777], [1.743, 5.409, 5.852], [5.978, 4.854, 8.294], [2.233, 5.755, 10.761], [0.517, 6.892, 7.659], [3.29, 1.856, 9.673], [4.84, 5.083, 14.056], [0.481, 6.482, 6.085], [0.49, 7.967, 5.299], [2.345, 2.781, 5.367], [3.814, 0.568, 5.507], [6.026, 8.933, 10.345], [1.77, 8.142, 9.283], [10.368, 4.139, 11.773], [2.765, 4.144, 6.222], [6.256, 7.944, 6.727], [7.998, 4.084, 10.079], [4.006, 4.876, 12.692], [8.501, 5.274, 7.964], [4.27, 1.085, 12.019], [6.557, 0.323, 5.389], [7.849, 10.387, 6.32], [6.691, 9.226, 11.798], [7.166, 0.229, 11.943], [1.267, 0.123, 5.195], [0.785, 2.671, 9.174], [5.297, 0.058, 7.678], [2.272, 2.344, 8.538], [1.971, 1.234, 7.408], [5.749, 4.013, 6.903], [7.004, 6.656, 6.108], [9.581, 8.247, 11.274], [9.793, 2.248, 23.236], [9.466, 10.154, 19.229], [8.125, 2.144, 18.743], [1.814, 5.926, 15.658], [7.846, 0.132, 16.79], [3.395, 3.997, 23.663], [1.953, 7.496, 22.141], [4.544, 5.745, 23.229], [0.929, 5.616, 19.43], [5.81, 7.446, 16.364], [1.939, 3.994, 19.988], [9.792, 5.748, 23.245], [5.793, 5.746, 21.644], [5.835, 0.495, 23.61], [1.458, 9.422, 15.712], [3.086, 2.973, 17.305], [8.644, 7.499, 23.672], [5.556, 6.492, 13.871], [8.647, 0.504, 23.671], [1.453, 7.49, 19.964], [8.645, 3.996, 23.666], [4.542, 9.243, 23.235], [1.047, 9.372, 19.359], [0.543, 9.241, 21.66], [0.495, 9.452, 17.44], [8.344, 4.085, 18.167], [7.089, 4.113, 20.016], [0.586, 3.999, 23.609], [7.237, 7.437, 19.967], [3.262, 1.961, 14.454], [6.761, 0.209, 19.99], [3.071, 9.244, 21.847], [8.647, 7.866, 17.664], [1.034, 3.887, 15.309], [1.94, 1.986, 15.914], [8.322, 2.249, 21.847], [0.587, 0.498, 23.61], [7.208, 7.498, 22.138], [2.254, 9.823, 13.709], [3.395, 7.496, 23.662], [9.794, 9.247, 23.247], [5.688, 5.789, 19.52], [8.322, 9.25, 21.86], [3.067, 5.746, 21.846], [4.215, 7.872, 17.49], [0.55, 2.247, 21.654], [5.112, 9.736, 15.398], [6.508, 4.915, 17.695], [0.541, 5.75, 21.658], [3.074, 2.245, 21.853], [5.836, 4.003, 23.61], [6.196, 2.224, 19.49], [3.396, 0.494, 23.666], [4.721, 9.676, 19.829], [1.877, 0.526, 20.093], [3.065, 9.219, 18.648], [9.635, 5.055, 19.206], [7.21, 0.499, 22.143], [8.832, 5.273, 16.39], [8.32, 5.749, 21.857], [5.835, 7.492, 23.606], [9.721, 0.949, 17.512], [7.206, 3.999, 22.138], [2.628, 2.26, 19.221], [4.542, 2.246, 23.242], [0.381, 7.412, 15.305], [5.796, 2.252, 21.659], [4.678, 3.724, 19.283], [0.586, 7.498, 23.619], [5.796, 9.242, 21.653], [1.957, 3.996, 22.137], [1.959, 0.495, 22.139], [2.789, 0.161, 16.289], [6.064, 8.037, 14.701], [4.35, 1.14, 19.496], [8.34, 2.72, 14.139], [6.165, 0.497, 16.454], [1.356, 5.714, 17.476], [0.286, 0.751, 15.621], [4.711, 4.09, 17.191], [4.157, 5.893, 17.988], [9.297, 2.84, 16.776], [8.989, 7.175, 15.91], [9.549, 3.881, 15.109], [1.024, 1.778, 18.009], [7.758, 9.102, 18.9], [0.053, 9.282, 12.076], [5.78, 2.129, 17.268], [4.297, 0.363, 13.878], [6.112, 1.344, 14.533], [7.861, 8.113, 14.636], [9.766, 3.206, 10.209], [2.812, 7.718, 16.017], [2.47, 8.324, 11.696], [4.754, 7.61, 19.561], [5.74, 9.53, 18.011]]}, "run_times": ["melt and quench of 2 cells with the learned potential PET-MAD, 64 runs (168 atoms): 2,033 to 5,583 s each on 4 vCPUs (AMD EPYC, Intel Xeon).", "r²SCAN relaxation, 127 runs (168 atoms): 109 to 1,089 s each on 16 vCPUs (AMD EPYC, Intel Xeon).", "HSE06 single point, 3 runs (168 atoms): 490 to 1,494 s each on 16 vCPUs (AMD EPYC, Intel Xeon)."]}